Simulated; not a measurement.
{"formula": "Mg6HgCd2", "space_group": "P-62m", "property": "electric field gradients and quadrupole couplings", "method": {"name": "r²SCAN", "program": "dft", "known_error": "These runs use's own PAW data, which differ from the ground state's."}, "notes": ["The gradients are for atoms at rest. Vzz is the tensor's principal value of largest size. A coupling is the size of eQVzz/h, for the isotope's tabulated quadrupole moment Q (Stone, IAEA, INDC(NDS)-0833, 2021). A site's number counts its element's sites in the structure's order.", "Spin–orbit coupling is left out, which can move the gradients at and beside Hg. In our tests it moved some heavy elements' by next to nothing, and Bi's in Bi₂Se₃ by over half.", "We haven't compared a gradient at Hg with measurement, so the known error doesn't cover it."], "caution": "Some of these results are doubtful; see the notes after them.", "values": {"sites": {"Mg1": {"Vzz_1e21_V_per_m2": -0.1, "asymmetry": 0.97, "isotope": "25Mg", "quadrupole_coupling_size_MHz": 0.491, "highest_NQR_line_MHz": 0.13}, "Mg2": {"Vzz_1e21_V_per_m2": 0.31, "asymmetry": 0.89, "isotope": "25Mg", "quadrupole_coupling_size_MHz": 1.51, "highest_NQR_line_MHz": 0.407}, "Hg": {"Vzz_1e21_V_per_m2": 22.2, "asymmetry": 0.0, "Vzz_axis": "along c", "isotope": "201Hg", "quadrupole_coupling_size_MHz": 208, "highest_NQR_line_MHz": 104}, "Cd": {"Vzz_1e21_V_per_m2": 7.73, "asymmetry": 0.0}}}, "structure": {"cell": {"a": 8.171, "c": 3.322}, "sites": [["Mg", "3f", 0.3717, 0, 0], ["Mg", "3g", 0.7139, 0, 0.5], ["Hg", "1a", 0, 0, 0], ["Cd", "2d", "1/3", "2/3", 0.5]], "relaxed_in": "r²SCAN", "starting_structure": "a calculated one from the Alexandria database"}, "ground_state": {"method": "r²SCAN", "program": "dft", "energy_above_hull_meV_per_atom": 0, "magnetic_order": "none"}, "notes_on_the_results": {"notes": ["At Mg1, Mg2 and Cd, a coarser mesh of k-points may change the gradient by up to a quarter, or by 0.04 × 10²¹ V/m² where it is small.", "Where the asymmetry is near 1, Vzz's sign and axis say little."]}, "run_times": {"this_property": ["r²SCAN single point with electric field gradients (9 atoms, 2,500 k-points): 1.9 min on 4 vCPUs (Intel Xeon).", "r²SCAN single point with electric field gradients on a coarser k-mesh as a check (9 atoms, 1,216 k-points): 46 s on 4 vCPUs (Intel Xeon).", "Together these used 11 vCPU-minutes."]}}